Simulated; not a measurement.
{"material": "amorphous Si₇₉Al₁₁Ba₁₀ oxide", "family": "silicate glasses and oxynitrides", "design": {"base": "Si", "second": "Ba", "second_percent": 10, "third": "Al", "third_percent": 11, "fourth": null, "fourth_percent": 0, "nitrogen": 0}, "nominal_atomic_percent": {"Al": 3.87, "Ba": 3.51, "O": 64.85, "Si": 27.77}, "method": "One cell of this glass, which learned potentials quenched from the melt and DFT then relaxed. One cell's values scatter about the glass's. Springs kept the hot anions from pairing. So fast a quench leaves more disorder than a real glass has, and the composition may really crystallise or unmix. VASP then calculated the cells in r²SCAN+rVV10 at one k-point, without spin. A cell counts as relaxed if no force is over 0.15 eV/Å. A learned potential proposes how the ions follow a strain or a field, and directions in which it slides are pinned. That can leave one cell's modulus a fifth too high. The moduli are Voigt's averages, an upper bound. Neighbours are counted within 1.32 times the cation's usual distance to its three nearest anions, and their means are over the cations. The mean bond length averages each kind of bond's median. The formation energy is from the elements' crystals and molecules, whose runs had their own cutoff and k-meshes, with no correction. The electrons' responses are plain r²SCAN's. The spectrum is of independent electrons on a finer mesh, with the empty bands raised by HSE06's shift. Tauc's line is fitted where α is 30,000 to 200,000 per cm, and no gap is given where it ends well below the cells' lowest transitions. The index is at 633 nm, from ε∞ in a finite field, with that spectrum's dispersion.", "check_against_measurements": {"summary": "Against measurements on dense films and bulk glasses of oxides and oxynitrides, this method's mean error, and its root-mean-square error in a change, were: density 1% low and 5% (45 cases); Young's modulus 18% low and 21% (29 cases); index 1% high and 3% (34 cases); dielectric constant κ 3% low and 37% (76 cases); Tauc gap 13% low and 23% (31 cases, and 1 with no value). Over amorphous materials of all sorts, they were 1% high and 2% for 50 bond lengths, and 1% high and 13% for 53 coordination numbers. No formation energy or thermal conductivity was compared.", "properties": {"density": {"bar": "met", "least_change_taken_as_resolved": "12%"}, "Young's modulus": {"bar": "missed, with an error in a change of 21% (23% among films), against a bar of 11% and 64% for predicting no change", "least_change_taken_as_resolved": "26%"}, "refractive index": {"bar": "missed, with an error in a change of 4.1% among films, against a bar of 3.5% and 19% for predicting no change", "least_change_taken_as_resolved": "7%"}, "dielectric constant κ": {"bar": "missed, with an error in a change of 37% (45% among films), against a bar of 15% and 90% for predicting no change", "least_change_taken_as_resolved": "57%"}, "Tauc gap": {"bar": "missed, with an error in a change of 23%, against a bar of 9% and 39% for predicting no change", "least_change_taken_as_resolved": "26%"}, "mean bond length": {"bar": "missed, with an error in a change of 2.7% among films, against a bar of 2% and 22% for predicting no change", "least_change_taken_as_resolved": "4%"}, "mean coordination number": {"bar": "missed, with an error in a change of 13% (15% among films), against a bar of 10% and 69% for predicting no change", "least_change_taken_as_resolved": "17%"}}}, "atoms_in_the_cell": {"Al": 4, "Ba": 4, "O": 66, "Si": 28}, "density_g_per_cm3": 2.768, "youngs_modulus_gpa": 65.928, "mean_coordination": 4.361, "mean_bond_length_angstrom": 1.878, "formation_energy_ev_per_atom": -3.068, "bulk_modulus_gpa": 36.605, "shear_modulus_gpa": 27.474, "failures": [], "structure_from_the_learned_potential": {"cubic_cell_side_angstrom": 11.492, "positions_angstrom": {"Al": [[7.218, 4.048, 1.414], [0.311, 0.223, 6.351], [4.134, 3.552, 6.758], [7.423, 6.737, 2.622]], "Ba": [[0.398, 7.667, 5.002], [2.483, 4.67, 10.079], [10.507, 5.001, 0.824], [3.598, 5.808, 3.162]], "O": [[4.328, 2.022, 10.675], [2.937, 9.186, 7.428], [1.486, 9.822, 9.585], [1.955, 0.715, 6.548], [8.75, 7.885, 2.721], [4.87, 4.866, 5.789], [8.197, 5.223, 2.24], [4.358, 6.69, 11.163], [10.716, 9.541, 2.967], [6.457, 7.202, 1.201], [7.793, 1.821, 4.516], [7.507, 7.953, 8.471], [6.769, 6.519, 6.5], [8.131, 4.29, 8.758], [10.945, 2.005, 0.945], [0.23, 5.631, 9.521], [3.617, 9.205, 4.94], [7.468, 2.551, 6.955], [11.004, 11.464, 7.877], [4.99, 9.099, 10.111], [9.37, 1.948, 8.673], [2.123, 5.811, 5.124], [2.794, 7.589, 9.491], [0.23, 5.546, 6.843], [1.481, 6.02, 0.617], [5.779, 10.86, 0.445], [9.722, 11.377, 10.24], [10.857, 1.339, 5.445], [8.867, 6.344, 10.226], [5.566, 4.738, 1.151], [9.583, 3.554, 5.652], [3.955, 2.278, 5.628], [7.295, 4.363, 5.014], [5.074, 6.98, 8.541], [9.072, 0.867, 2.48], [6.197, 6.429, 3.931], [6.847, 2.136, 9.515], [9.621, 8.797, 9.774], [0.776, 3.577, 5.315], [9.219, 9.64, 0.722], [1.806, 9.992, 3.089], [0.589, 11.154, 0.218], [1.621, 7.369, 2.805], [4.656, 2.708, 8.236], [3.083, 11.099, 11.229], [0.171, 0.514, 2.936], [5.34, 0.088, 9.353], [4.385, 11.218, 6.492], [10.964, 7.652, 1.222], [1.781, 8.773, 0.482], [0.137, 1.599, 9.927], [6.437, 5.637, 10.372], [0.763, 7.818, 7.91], [8.208, 4.026, 11.395], [5.533, 8.862, 6.826], [7.04, 2.493, 2.044], [3.242, 0.259, 4.245], [10.654, 2.915, 3.335], [1.999, 1.936, 0.271], [9.888, 6.943, 7.915], [0.293, 10.367, 5.168], [6.511, 0.133, 2.877], [4.416, 10.07, 2.574], [7.444, 10.137, 10.207], [2.562, 4.244, 7.272], [4.221, 1.037, 1.623]], "Si": [[4.155, 9.628, 6.445], [7.587, 1.35, 2.985], [10.878, 2.846, 4.992], [8.992, 10.008, 10.65], [7.965, 2.693, 8.48], [10.528, 1.546, 2.47], [8.938, 7.52, 9.077], [0.351, 10.541, 3.56], [4.371, 7.647, 9.838], [7.906, 5.018, 10.172], [6.225, 7.584, 7.556], [0.522, 1.266, 11.457], [10.428, 0.803, 9.095], [5.264, 11.287, 1.907], [1.748, 10.149, 11.155], [3.353, 0.821, 5.78], [1.507, 4.769, 6.154], [9.847, 8.687, 1.882], [5.755, 6.096, 0.292], [8.044, 3.053, 5.527], [6.251, 5.543, 5.307], [3.439, 1.136, 0.214], [5.277, 1.739, 9.349], [3.276, 10.241, 3.71], [1.961, 8.651, 8.584], [5.877, 10.44, 10.388], [11.405, 6.396, 8.188], [1.162, 7.454, 1.279]]}}, "structure_relaxed_by_dft": {"cubic_cell_side_angstrom": 11.446, "positions_angstrom": {"Al": [[7.193, 4.04, 1.472], [0.346, 0.222, 6.291], [4.121, 3.56, 6.728], [7.421, 6.735, 2.62]], "Ba": [[0.071, 7.595, 5.005], [2.503, 4.653, 10.044], [10.489, 4.973, 0.775], [3.532, 5.989, 3.238]], "O": [[4.327, 2.032, 10.65], [2.893, 9.114, 7.374], [1.47, 9.775, 9.539], [1.986, 0.714, 6.506], [8.746, 7.885, 2.74], [4.8, 4.891, 5.738], [8.2, 5.218, 2.262], [4.329, 6.693, 11.163], [10.693, 9.548, 2.89], [6.484, 7.199, 1.179], [7.815, 1.746, 4.517], [7.434, 7.885, 8.477], [6.771, 6.406, 6.507], [8.109, 4.284, 8.747], [10.898, 2.009, 0.904], [0.189, 5.595, 9.572], [3.623, 9.124, 4.88], [7.458, 2.54, 6.932], [10.98, 11.41, 7.807], [4.965, 9.063, 10.011], [9.383, 1.972, 8.628], [2.035, 5.951, 5.2], [2.758, 7.534, 9.455], [0.169, 5.436, 6.899], [1.509, 6.003, 0.667], [5.774, 10.817, 0.401], [9.711, 11.346, 10.179], [10.857, 1.375, 5.421], [8.786, 6.322, 10.256], [5.544, 4.752, 1.233], [9.538, 3.58, 5.589], [4.03, 2.242, 5.641], [7.189, 4.272, 4.94], [5.023, 6.878, 8.524], [9.064, 0.838, 2.447], [6.203, 6.442, 3.93], [6.847, 2.112, 9.484], [9.579, 8.76, 9.728], [0.789, 3.64, 5.215], [9.122, 9.636, 0.702], [1.848, 9.989, 2.994], [0.586, 11.106, 0.221], [1.429, 7.392, 2.852], [4.657, 2.775, 8.231], [3.082, 11.055, 11.177], [0.224, 0.547, 2.911], [5.286, 0.11, 9.28], [4.395, 11.114, 6.47], [10.883, 7.654, 1.117], [1.799, 8.731, 0.492], [0.194, 1.587, 9.855], [6.36, 5.563, 10.355], [0.711, 7.749, 7.897], [8.15, 3.981, 11.388], [5.489, 8.734, 6.785], [7.023, 2.48, 2.085], [3.302, 0.238, 4.222], [10.599, 2.923, 3.288], [2.004, 1.934, 0.298], [9.797, 6.861, 7.919], [0.33, 10.318, 5.11], [6.524, 0.08, 2.852], [4.436, 9.98, 2.526], [7.416, 10.133, 10.084], [2.541, 4.224, 7.228], [4.233, 1.017, 1.631]], "Si": [[4.128, 9.528, 6.402], [7.585, 1.306, 2.978], [10.847, 2.874, 4.941], [8.947, 9.992, 10.575], [7.962, 2.688, 8.453], [10.506, 1.544, 2.434], [8.868, 7.472, 9.083], [0.399, 10.506, 3.499], [4.336, 7.603, 9.805], [7.846, 4.979, 10.172], [6.182, 7.475, 7.542], [0.538, 1.262, 11.398], [10.425, 0.804, 9.03], [5.277, 11.21, 1.876], [1.747, 10.102, 11.109], [3.4, 0.793, 5.761], [1.478, 4.798, 6.144], [9.801, 8.685, 1.835], [5.724, 6.083, 0.327], [8.011, 3.017, 5.488], [6.218, 5.505, 5.268], [3.443, 1.13, 0.227], [5.265, 1.76, 9.314], [3.3, 10.182, 3.663], [1.923, 8.59, 8.54], [5.847, 10.408, 10.292], [11.317, 6.329, 8.214], [1.115, 7.442, 1.284]]}}, "run_times": ["melt and quench on the learned potential PET-MAD-S 1.6 (with VASP's single points, to correct its pressure), 6 runs (100 to 102 atoms): 6,577 to 7,485 s each on 4 vCPUs (AMD EPYC).", "r²SCAN+rVV10 relaxation in VASP, 6 runs (100 to 102 atoms): 449 to 1,007 s each on 16 vCPUs (AMD EPYC, Intel Xeon).", "r²SCAN response to a field in VASP, 4 runs (100 to 102 atoms): 781 to 2,926 s each on 16 vCPUs (AMD EPYC, Intel Xeon).", "r²SCAN+rVV10 force constants in VASP, 4 runs (100 to 102 atoms): 628 to 1,452 s each on 16 vCPUs (AMD EPYC).", "r²SCAN+rVV10 elastic constants in VASP, 5 runs (100 to 102 atoms): 781 to 1,456 s each on 16 vCPUs (AMD EPYC, Intel Xeon).", "HSE06 levels in VASP, 4 runs (100 to 102 atoms): 136 to 250 s each on 16 vCPUs (AMD EPYC, Intel Xeon).", "r²SCAN optical spectrum in VASP, 4 runs (100 to 102 atoms): 597 to 978 s each on 16 vCPUs (AMD EPYC, Intel Xeon).", "r²SCAN response to a field in VASP (again, by damped steps, as the Born charges had missed their sum rule), 2 runs (100 to 102 atoms): 2,104 to 3,103 s each on 16 vCPUs (AMD EPYC).", "r²SCAN+rVV10 elastic constants in VASP, with no result: 1,133 s on 16 vCPUs (Intel Xeon)."]}